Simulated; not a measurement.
{"formula": "RbTl2HCl4", "space_group": "Fmm2", "property": "relaxed structure and formation energy", "method": {"name": "r²SCAN+rVV10", "program": "our DFT code"}, "notes": ["A learned potential took the relaxation's first steps, and DFT finished it. No distortion of lower symmetry was looked for, except any that an order of spins or orbitals brings, so the crystal may be unstable against one.", "The values with spin–orbit coupling rest on a further run, with no atom moved. All the others leave it out. In our tests on six compounds, our DFT code and VASP differed by 0.01 eV per atom on average in the coupling's effect on the formation energy.", "The hull is built from a list of measured and predicted phases of these elements, in the same method. Most of those were relaxed by a learned potential and then loosely by DFT, which in a few left the potential's cell as it was.", "Without spin–orbit coupling, which lowers free atoms of Tl, Pb, Bi and Po, the cohesive energy is too high.", "A label such as Cl1 counts that element's sites, in the structure's order.", "The formation energy is relative to bcc Rb, hcp Tl, H₂ molecules and Cl₂ molecules.", "Our list of phases has no other structure of this formula, so none was compared.", "Without spin–orbit coupling, the gap in r²SCAN+rVV10 of a halide of Tl or Pb is typically about 10% too narrow.", "With spin–orbit coupling a gap in r²SCAN+rVV10 is usually too narrow, so it needn't be nearer the real one than the gap without."], "structure": {"cell": {"a": 8.773, "b": 13.003, "c": 8.961}, "sites": [["Rb", "4a", 0, 0, 0], ["Tl", "8b", 0.25, 0.25, 0.2237], ["H", "4a", 0, 0, 0.6607], ["Cl", "8c", 0, 0.2436, 0.9755], ["Cl", "8d", 0.177, 0, 0.6754]], "relaxed_in": "r²SCAN+rVV10", "before_relaxation": {"source": "a calculated one from the Alexandria database", "space_group": "Fmm2", "cell": {"a": 8.764, "b": 13.828, "c": 9.28}, "sites": [["Rb", "4a", 0, 0, 0], ["Tl", "8b", 0.25, 0.25, 0.2258], ["H", "4a", 0, 0, 0.6691], ["Cl", "8c", 0, 0.2323, 0.9844], ["Cl", "8d", 0.178, 0, 0.6832]]}}, "values": {"formation_energy_eV_per_atom": -1.267, "energy_above_hull_meV_per_atom": 92, "cohesive_energy_eV_per_atom": 2.91, "band_gap_eV": 3.0, "gap_is_direct": true, "least_direct_gap_eV": 3.0, "density_g_per_cm3": 4.14, "volume_Å3_per_atom": 31.94, "magnetic_order": "none", "formation_energy_with_spin_orbit_eV_per_atom": -1.223, "band_gap_with_spin_orbit_eV": 2.73, "least_direct_gap_with_spin_orbit_eV": 2.73, "dimensions_of_bonding": 3, "is_polar": true, "nearest_neighbours_Å": {"H–Cl": 1.56, "Tl–Cl": 3.13, "Rb–Cl": 3.17}, "neighbours": {"Rb": "6 Cl (2 at 3.17, 2 at 3.24 and 2 at 3.30 Å)", "Tl": "6 Cl (2 at 3.13, 2 at 3.15 and 2 at 3.34 Å) [TlCl₆ octahedron, angles 78 to 105°]", "H": "2 Cl at 1.56 Å (170° apart)", "Cl1": "4 Tl (2 at 3.13 and 2 at 3.15 Å) and 1 Rb at 3.17 Å", "Cl2": "1 H at 1.56 Å, 2 Rb at 3.24 and 3.30 Å and 2 Tl at 3.34 Å"}, "lowest_mixture_of_other_formulas": [{"formula": "TlCl", "space_group": "Pm-3m", "share_of_atoms": 0.5, "formation_energy_eV_per_atom": -1.214, "structure_is_from": "the Materials Project"}, {"formula": "RbHCl2", "space_group": "I4/mcm", "share_of_atoms": 0.5, "formation_energy_eV_per_atom": -1.505, "structure_is_from": "OQMD"}], "energy_above_that_mixture_meV_per_atom": 92}, "notes_on_the_results": {"notes": ["Through its 6 Cl, Tl shares edges with 4 Tl, and corners with 6 Tl (Tl–Cl–Tl 153 to 177°). That count leaves out Rb.", "No moments survive from a start with parallel spins.", "The band gap is direct, at the zone-boundary point k = (1, 0, 0). The valence bands are as high at the zone-boundary point k = (0, 0, 1), to within 0.01 eV. Here k is in the reciprocal axes of the conventional cell."], "on_the_method": {"known_error": "On compounds with a large volume per atom in our tests, it missed measured formation enthalpies by 0.06 eV per atom and volumes by 1.7% on average. Its competing phases and elements may have used any of our builds. Put on one zero, their energies agreed within 0.13 meV per atom in nine of ten, but about one magnetic run in fifty ended in another state."}}, "run_times": {"relaxation_and_ground_state": ["The learned potential PET-MAD, first guess at the structure, which DFT may not use (8 atoms): 11 s on 4 vCPUs (AMD EPYC).", "Our DFT code, r²SCAN+rVV10 single point, 2 runs (8 atoms): 6 s (32 k-points) and 13 s (45 k-points, spin-polarised) on 4 vCPUs.", "Our DFT code, r²SCAN+rVV10 relaxation (8 atoms, 45 k-points, 8 steps): 38 s on 4 vCPUs (Intel Xeon).", "Our DFT code, r²SCAN+rVV10 relaxation (8 atoms, 147 k-points, 2 steps): 11 s on 16 vCPUs (Intel Xeon).", "Our DFT code, r²SCAN+rVV10 single point with band energies, 2 runs (8 atoms, 45 k-points): 13 s (bands at 64 k-points) and 20 s (bands at 25 k-points) on 4 vCPUs.", "Our DFT code, r²SCAN+rVV10+SOC single point with band energies, 2 runs (8 atoms, 32 k-points): 13 s (bands at 9 k-points) and 27 s (with a search for the band edges over many further k-points) on 16 vCPUs (Intel Xeon).", "Together these used 20 vCPU-minutes."]}}